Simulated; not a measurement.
{"formula": "TlAuH2Cl8", "space_group": "P-1", "property": "phonon spectrum", "method": {"name": "harmonic phonons by finite displacements in r²SCAN+rVV10", "program": "The DFT code for the forces and phonopy 4.13 for the interpolation, with our own scripts for the force constants and sums", "known_error": "In our tests of r²SCAN on insulators without moments, the highest optical frequency at Γ, without any longitudinal shift, was typically 1.3% from the measured one (91 crystals) and the entropy at 298 K 1.2% (62), with nine in ten within about 6 and 4%, but one soft polar mode was 30% too low."}, "notes": ["The force constants are from frozen waves at 8 distinct wavevectors, on a superlattice that is at least 13 Å across.", "The LO–TO splitting is from Born charges and ε∞ found by perturbation theory with r²SCAN.", "The optical frequencies at Γ are without the shift of the longitudinal modes.", "The sums over the modes are given whether or not the crystal survives to each temperature, and leave out anharmonicity and thermal expansion.", "An instability between the calculated wavevectors could be missed, as could a weak one to a uniform strain.", "The Debye temperature is that of a Debye spectrum with the same mean frequency, and can lie far from the usual one, which rests on the sound waves.", "The dispersion's lines are in the reciprocal axes of the conventional cell, and run from Γ up to the wave that doubles the primitive cell. A point with * is interpolated, which is least sure for the lowest branches, and can make a real mode imaginary. At ζ = 0 the longitudinal modes have their shift for that direction.", "Wavevectors q are in the reciprocal axes of the conventional cell.", "The vibrations are calculated without spin–orbit coupling, which can shift them with such heavy atoms.", "The remaining notes are on the crystal's structure and ground state.", "In our tests on compounds of Rh, Ir, Pd, Pt or Au with oxygen or a halogen, the gap in r²SCAN+rVV10 was typically 30 to 50% narrower than HSE06's, which may itself be too wide."], "caution": "Some of these results are doubtful; see the notes after them.", "values": {"has_imaginary_modes": null, "highest_frequency_cm-1": 2245, "optical_frequencies_at_gamma_cm-1": [39, 46, 47, 58, 62, 69, 75, 86, 96, 96, 106, 109, 131, 132, 143, 147, 157, 159, 180, 187, 198, 288, 312, 335, 336, 342, 350, 479, 480, 680, 682, 2168, 2200], "highest_longitudinal_frequency_at_gamma_cm-1": 2244, "frequencies_at_zone_boundary_cm-1": {"q = (0, 1/2, 1/2)": [14, 28, 28, 38, 46, 46, 58, 63, 68, 81, 89, 98, 104, 106, 112, 125, 132, 139, 149, 159, 162, 183, 186, 196, 284, 308, 332, 343, 349, 356, 473, 484, 680, 683, 2173, 2203], "q = (1/2, 0, 0)": [17, 20, 36, 40, 41, 45, 45, 56, 75, 82, 88, 90, 98, 103, 116, 120, 133, 145, 151, 157, 159, 183, 188, 199, 288, 311, 335, 335, 345, 354, 480, 484, 683, 686, 2180, 2196], "q = (0, 0, 1/2)": [17, 30, 33, 39, 46, 49, 52, 54, 65, 75, 85, 98, 104, 107, 111, 127, 131, 143, 154, 159, 171, 182, 185, 198, 285, 308, 332, 342, 352, 357, 480, 480, 679, 685, 2209, 2216], "q = (1/2, 1/2, 1/2)": [24, 34, 37, 40, 42, 48, 49, 62, 74, 81, 83, 96, 102, 106, 116, 121, 131, 145, 149, 159, 160, 181, 186, 196, 286, 308, 332, 343, 348, 355, 474, 487, 684, 684, 2176, 2199], "q = (0, 1/2, 0)": [25, 30, 33, 36, 46, 53, 56, 59, 62, 71, 88, 89, 106, 107, 119, 128, 129, 143, 152, 156, 169, 183, 194, 197, 288, 311, 334, 339, 346, 350, 473, 484, 680, 685, 2178, 2238], "q = (1/2, 0, 1/2)": [27, 28, 32, 38, 45, 45, 49, 56, 64, 82, 86, 88, 101, 108, 114, 129, 131, 146, 149, 159, 174, 180, 189, 194, 285, 307, 331, 347, 351, 354, 481, 481, 682, 689, 2177, 2217], "q = (1/2, 1/2, 0)": [27, 33, 35, 37, 43, 48, 49, 58, 60, 78, 88, 93, 103, 113, 121, 126, 132, 140, 151, 156, 169, 184, 186, 197, 289, 311, 334, 338, 344, 350, 474, 487, 683, 687, 2197, 2199]}, "dispersion_cm-1": {"(ζ, 0, 0)": {"ζ = 0": [0, 0, 0, 39, 46, 47, 59, 62, 69, 75, 90, 96, 98, 106, 110, 132, 133, 143, 147, 157, 159, 180, 190, 198, 288, 312, 336, 336, 348, 351, 479, 480, 682, 684, 2174, 2200], "ζ = 1/4*": [10, 13, 27, 37, 45, 47, 54, 58, 73, 78, 87, 95, 98, 104, 113, 125, 133, 144, 149, 157, 159, 181, 189, 199, 288, 311, 335, 336, 346, 352, 479, 482, 683, 685, 2176, 2199], "ζ = 1/2": [17, 20, 36, 40, 41, 45, 45, 56, 75, 82, 88, 90, 98, 103, 116, 120, 133, 145, 151, 157, 159, 183, 188, 199, 288, 311, 335, 335, 345, 354, 480, 484, 683, 686, 2180, 2196]}, "(0, ζ, 0)": {"ζ = 0": [0, 0, 0, 39, 46, 48, 58, 62, 69, 78, 88, 96, 104, 106, 113, 132, 136, 143, 147, 157, 159, 180, 188, 211, 288, 312, 336, 337, 346, 350, 479, 479, 681, 682, 2200, 2232], "ζ = 1/4*": [11, 18, 29, 38, 45, 48, 56, 61, 66, 75, 86, 95, 105, 107, 116, 127, 134, 143, 149, 156, 164, 183, 187, 207, 288, 311, 335, 338, 346, 350, 475, 483, 680, 685, 2188, 2236], "ζ = 1/2": [25, 30, 33, 36, 46, 53, 56, 59, 62, 71, 88, 89, 106, 107, 119, 128, 129, 143, 152, 156, 169, 183, 194, 197, 288, 311, 334, 339, 346, 350, 473, 484, 680, 685, 2178, 2238]}, "(0, 0, ζ)": {"ζ = 0": [0, 0, 0, 39, 46, 48, 58, 62, 69, 77, 91, 96, 103, 106, 112, 132, 133, 143, 147, 157, 159, 180, 187, 204, 288, 312, 336, 342, 344, 354, 479, 481, 680, 682, 2200, 2217], "ζ = 1/4*": [13, 19, 29, 37, 42, 49, 54, 59, 68, 76, 87, 98, 102, 106, 111, 129, 132, 142, 152, 158, 164, 181, 187, 201, 286, 310, 333, 342, 348, 356, 479, 480, 679, 684, 2204, 2217], "ζ = 1/2": [17, 30, 33, 39, 46, 49, 52, 54, 65, 75, 85, 98, 104, 107, 111, 127, 131, 143, 154, 159, 171, 182, 185, 198, 285, 308, 332, 342, 352, 357, 480, 480, 679, 685, 2209, 2216]}}, "density_of_states": {"bin_width_cm-1": 200, "percent_of_modes": [66, 17, 6, 6, 0, 0, 0, 0, 0, 0, 3, 2]}, "mean_frequency_cm-1": 308, "mean_frequency_by_element_cm-1": {"Tl": 79, "Au": 116, "H": 1091, "Cl": 165}, "debye_temperature_of_the_mean_frequency_K": 592, "widest_gap_cm-1": 1479, "branch_groups": [{"branches": 24, "range_cm-1": [0, 213], "kinetic_energy_percent": {"Cl": 78, "Tl": 12, "Au": 10}}, {"branches": 1, "range_cm-1": [284, 289], "kinetic_energy_percent": {"Cl": 100}}, {"branches": 1, "range_cm-1": [307, 312], "kinetic_energy_percent": {"Cl": 99}}, {"branches": 4, "range_cm-1": [331, 357], "kinetic_energy_percent": {"Cl": 82, "Au": 12}}, {"branches": 2, "range_cm-1": [473, 487], "kinetic_energy_percent": {"H": 98}}, {"branches": 2, "range_cm-1": [679, 689], "kinetic_energy_percent": {"H": 98}}, {"branches": 2, "range_cm-1": [2168, 2245], "kinetic_energy_percent": {"H": 97}}], "zero_point_energy_meV_per_atom": 57.4, "vibrational_free_energy_meV_per_atom": {"50 K": 56, "100 K": 50, "200 K": 27, "298 K": -5, "600 K": -142, "1000 K": -380}, "vibrational_entropy_J_per_K_mol_atoms": {"50 K": 7.2, "100 K": 15.5, "200 K": 27.3, "298 K": 35.3, "600 K": 50.8, "1000 K": 62.8}, "isochoric_heat_capacity_J_per_K_mol_atoms": {"50 K": 9.2, "100 K": 14.6, "200 K": 19.2, "298 K": 21.1, "600 K": 23.0, "1000 K": 23.9}, "isochoric_specific_heat_at_298_K_J_per_g_K": 0.369, "mean_on_site_force_constant_N_per_m": {"Tl": 168, "Au": 302, "H": 106, "Cl": 103}, "rms_displacement_along_one_axis_at_298_K_Å": null, "rms_displacement_along_one_axis_at_0_K_Å": null, "rms_displacement_by_axis_at_298_K_Å": null}, "structure": {"cell": {"a": 6.655, "b": 6.68, "c": 7.605, "alpha": 66.6, "beta": 88.78, "gamma": 73.4}, "sites": [["Tl", "1a", 0, 0, 0], ["Au", "1g", 0, 0.5, 0.5], ["H", "2i", 0.3873, 0.9983, 0.749], ["Cl", "2i", 0.0619, 0.4271, 0.8198], ["Cl", "2i", 0.1398, 0.9675, 0.298], ["Cl", "2i", 0.3431, 0.288, 0.5077], ["Cl", "2i", 0.4096, 0.8086, 0.9096]], "relaxed_in": "r²SCAN+rVV10", "starting_structure": "a calculated one from the Alexandria database"}, "ground_state": {"method": "r²SCAN+rVV10", "program": "dft", "energy_above_hull_meV_per_atom": 10, "magnetic_order": "none"}, "notes_on_the_results": {"notes": ["The zone's boundary is listed only where a wave doubles the cell. The softest mode there has 41% of its kinetic energy on Cl, 32% on Tl and 27% on Au, and moves the atoms mostly along a.", "A mode at Γ or on the zone's boundary is too soft, beside the calculation's noise, to be sure of its frequency or that it's real, so the displacements are unsettled and may be far off, and the sums at 50 to 200 K are less sure than the rest."]}, "run_times": {"this_property": ["r²SCAN+rVV10 single point, 178 runs: from 7 s (12 atoms, 96 k-points) to 31 s (24 atoms, 48 k-points) on 16 vCPUs, summing to 56 min.", "r²SCAN DFPT permittivity and Born charges with their ground state (12 atoms, 48 k-points, further k-points of its own for the field's response): 19 s on 16 vCPUs (AMD EPYC).", "phonopy, phonon spectrum and thermal properties from given force constants (12 atoms): 10 s on 4 vCPUs (Intel Xeon).", "phonopy, phonon density of states from given force constants (12 atoms): 4 s on 4 vCPUs (Intel Xeon).", "phonopy, phonon dispersion from given force constants (12 atoms): 2 s on 4 vCPUs (Intel Xeon).", "Together these used 15 vCPU-hours."]}}